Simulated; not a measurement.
{"formula": "Ba2Mg2Sb3", "space_group": "C2/m", "property": "infrared spectrum", "method": {"name": "r²SCAN+rVV10, from the harmonic vibrations at Γ and the Born charges, with the response to a field in r²SCAN", "program": "dft", "known_error": "In our tests of r²SCAN on 200 measured infrared and Raman lines of 41 crystals, half of the frequencies were within 1.6% and nine in ten within 7%, soft ones worst, but no intensity was compared with a measurement."}, "notes": ["By symmetry, the optical modes are 14Ag + 7Bg, seen in Raman spectra alone; and 6Au + 12Bu, seen in infrared spectra alone.", "Only a few kinds of bond are examined in naming a mode's motion, so it may also stretch others.", "The lines are at their harmonic, transverse frequencies. Stability away from Γ wasn't calculated. Intensities are areas, averaged over directions and for a mole of the formula as it's written. A relative one has the largest as 100, and is null where symmetry forbids the line. Brackets give the direction of the field that is absorbed. Only the main shares of the kinetic energy are given.", "The values leave out spin–orbit coupling."], "caution": "The crystal's structure or ground state is in some doubt; see the notes after the results.", "structure": {"cell": {"a": 18.174, "b": 4.817, "c": 13.476, "beta": 126.14}, "sites": [["Ba", "4i", 0.1088, 0, 0.4554], ["Ba", "4i", 0.2327, 0, 0.8346], ["Mg", "4i", 0.0855, 0, 0.1526], ["Mg", "4i", 0.4636, 0, 0.1847], ["Sb", "4i", 0.111, 0, 0.9598], ["Sb", "4i", 0.3466, 0, 0.6992], ["Sb", "4i", 0.4252, 0, 0.3727]], "relaxed_in": "r²SCAN+rVV10", "starting_structure": "a calculated one from the Alexandria database"}, "values": {"infrared_active_lines": 18, "strongest_line_cm-1": 209, "its_intensity_km_per_mol": 304, "total_intensity_km_per_mol": 1599, "highest_polar_longitudinal_frequency_cm-1": 263, "lines": [{"frequency_cm-1": 49, "symmetry": "Bg", "relative_intensity": null, "raman_active": true, "kinetic_energy": "Sb 68%, Ba 31%"}, {"frequency_cm-1": 56, "symmetry": "Bg", "relative_intensity": null, "raman_active": true, "kinetic_energy": "Sb 54%, Ba 37%"}, {"frequency_cm-1": 59, "symmetry": "Bu (⊥ b)", "relative_intensity": 4, "raman_active": false, "kinetic_energy": "Ba 66%, Sb 29%"}, {"frequency_cm-1": 59, "symmetry": "Ag", "relative_intensity": null, "raman_active": true, "kinetic_energy": "Sb 67%, Ba 22%"}, {"frequency_cm-1": 63, "symmetry": "Au (∥ b)", "relative_intensity": 0, "raman_active": false, "kinetic_energy": "Ba 71%, Sb 27%"}, {"frequency_cm-1": 67, "symmetry": "Ag", "relative_intensity": null, "raman_active": true, "kinetic_energy": "Ba 70%, Sb 28%"}, {"frequency_cm-1": 68, "symmetry": "Au (∥ b)", "relative_intensity": 0, "raman_active": false, "kinetic_energy": "Sb 78%, Ba 15%"}, {"frequency_cm-1": 68, "symmetry": "Bg", "relative_intensity": null, "raman_active": true, "kinetic_energy": "Sb 74%, Ba 22%"}, {"frequency_cm-1": 69, "symmetry": "Ag", "relative_intensity": null, "raman_active": true, "kinetic_energy": "Ba 88%"}, {"frequency_cm-1": 71, "symmetry": "Ag", "relative_intensity": null, "raman_active": true, "kinetic_energy": "Sb 60%, Ba 33%"}, {"frequency_cm-1": 75, "symmetry": "Bu (⊥ b)", "relative_intensity": 3, "raman_active": false, "kinetic_energy": "Sb 61%, Ba 37%"}, {"frequency_cm-1": 81, "symmetry": "Bg", "relative_intensity": null, "raman_active": true, "kinetic_energy": "Ba 63%, Sb 31%"}, {"frequency_cm-1": 83, "symmetry": "Bu (⊥ b)", "relative_intensity": 20, "raman_active": false, "kinetic_energy": "Sb 68%, Ba 28%"}, {"frequency_cm-1": 86, "symmetry": "Ag", "relative_intensity": null, "raman_active": true, "kinetic_energy": "Sb 71%, Ba 27%"}, {"frequency_cm-1": 89, "symmetry": "Au (∥ b)", "relative_intensity": 9, "raman_active": false, "kinetic_energy": "Sb 70%, Ba 23%"}, {"frequency_cm-1": 89, "symmetry": "Bg", "relative_intensity": null, "raman_active": true, "kinetic_energy": "Sb 47%, Ba 46%"}, {"frequency_cm-1": 91, "symmetry": "Bu (⊥ b)", "relative_intensity": 22, "raman_active": false, "kinetic_energy": "Ba 51%, Sb 46%"}, {"frequency_cm-1": 95, "symmetry": "Au (∥ b)", "relative_intensity": 43, "raman_active": false, "kinetic_energy": "Ba 50%, Sb 46%"}, {"frequency_cm-1": 96, "symmetry": "Ag", "relative_intensity": null, "raman_active": true, "kinetic_energy": "Ba 56%, Sb 42%"}, {"frequency_cm-1": 96, "symmetry": "Bu (⊥ b)", "relative_intensity": 31, "raman_active": false, "kinetic_energy": "Ba 55%, Sb 43%"}, {"frequency_cm-1": 106, "symmetry": "Ag", "relative_intensity": null, "raman_active": true, "kinetic_energy": "Ba 56%, Sb 42%"}, {"frequency_cm-1": 107, "symmetry": "Bu (⊥ b)", "relative_intensity": 8, "raman_active": false, "kinetic_energy": "Sb 88%"}, {"frequency_cm-1": 110, "symmetry": "Bu (⊥ b)", "relative_intensity": 53, "raman_active": false, "kinetic_energy": "Ba 53%, Sb 46%"}, {"frequency_cm-1": 121, "symmetry": "Ag", "relative_intensity": null, "raman_active": true, "kinetic_energy": "Sb 84%"}, {"frequency_cm-1": 124, "symmetry": "Bu (⊥ b)", "relative_intensity": 3, "raman_active": false, "kinetic_energy": "Sb 78%, Ba 18%"}, {"frequency_cm-1": 125, "symmetry": "Ag", "relative_intensity": null, "raman_active": true, "kinetic_energy": "Sb 71%, Ba 28%"}, {"frequency_cm-1": 169, "symmetry": "Ag", "relative_intensity": null, "raman_active": true, "kinetic_energy": "Sb 82%, Mg 17%", "motion": "stretches Sb–Sb"}, {"frequency_cm-1": 185, "symmetry": "Bu (⊥ b)", "relative_intensity": 49, "raman_active": false, "kinetic_energy": "Mg 90%", "motion": "stretches Mg–Sb"}, {"frequency_cm-1": 188, "symmetry": "Ag", "relative_intensity": null, "raman_active": true, "kinetic_energy": "Mg 78%, Sb 19%", "motion": "stretches Mg–Sb"}, {"frequency_cm-1": 197, "symmetry": "Bu (⊥ b)", "relative_intensity": 60, "raman_active": false, "kinetic_energy": "Mg 89%", "motion": "stretches Mg–Sb"}, {"frequency_cm-1": 203, "symmetry": "Bg", "relative_intensity": null, "raman_active": true, "kinetic_energy": "Mg 84%, Sb 15%", "motion": "stretches Mg–Sb"}, {"frequency_cm-1": 209, "symmetry": "Au (∥ b)", "relative_intensity": 100, "raman_active": false, "kinetic_energy": "Mg 86%", "motion": "stretches Mg–Sb"}, {"frequency_cm-1": 214, "symmetry": "Ag", "relative_intensity": null, "raman_active": true, "kinetic_energy": "Mg 91%", "motion": "stretches Mg–Sb"}, {"frequency_cm-1": 230, "symmetry": "Au (∥ b)", "relative_intensity": 28, "raman_active": false, "kinetic_energy": "Mg 89%", "motion": "stretches Mg–Sb"}, {"frequency_cm-1": 232, "symmetry": "Ag", "relative_intensity": null, "raman_active": true, "kinetic_energy": "Mg 92%", "motion": "stretches Mg–Sb"}, {"frequency_cm-1": 233, "symmetry": "Bg", "relative_intensity": null, "raman_active": true, "kinetic_energy": "Mg 89%", "motion": "stretches Mg–Sb"}, {"frequency_cm-1": 244, "symmetry": "Bu (⊥ b)", "relative_intensity": 46, "raman_active": false, "kinetic_energy": "Mg 93%", "motion": "stretches Mg–Sb"}, {"frequency_cm-1": 256, "symmetry": "Bu (⊥ b)", "relative_intensity": 47, "raman_active": false, "kinetic_energy": "Mg 89%", "motion": "stretches Mg–Sb"}, {"frequency_cm-1": 269, "symmetry": "Ag", "relative_intensity": null, "raman_active": true, "kinetic_energy": "Mg 91%", "motion": "stretches Mg–Sb"}]}, "ground_state": {"method": "r²SCAN+rVV10", "program": "dft", "energy_above_hull_meV_per_atom": 0, "magnetic_order": "none"}, "notes_on_the_results": {"notes": ["The Born charges, as means over directions and each element's atoms, are 2.61 for Ba, 1.68 for Mg and −2.86 for Sb. A line's dipole needn't follow from the mean Born charges, since their principal values run from 2.24 to 3.29 for Ba, from 1.32 to 1.91 for Mg and from −3.49 to −2.14 for Sb.", "The remaining notes are on the crystal's structure and ground state.", "In r²SCAN+rVV10, a gap as narrow as this crystal's is often half the real one, or less."]}, "run_times": {"this_property": ["r²SCAN+rVV10 finite-difference Γ-point phonons with their ground state (14 atoms, 80 k-points): 2.7 min on 16 vCPUs (AMD EPYC).", "r²SCAN DFPT permittivity and Born charges with their ground state (14 atoms, 80 k-points, further k-points of its own for the field's response): 99 s on 16 vCPUs (AMD EPYC).", "Together these used 69 vCPU-minutes."]}}